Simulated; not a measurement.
{"formula": "La4AsP2S", "space_group": "Imma", "property": "electric field gradients and quadrupole couplings", "method": {"name": "r²SCAN+rVV10", "program": "dft", "known_error": "In our tests on 74 crystals, 83 quadrupole couplings of various elements lay typically 10% from the measured ones, and within 25% four times in five, though small ones can be far off."}, "notes": ["The gradients are for atoms at rest. Vzz is the tensor's principal value of largest size. A coupling is the size of eQVzz/h, for the isotope's tabulated quadrupole moment Q (Stone, IAEA, INDC(NDS)-0833, 2021). A site's number counts its element's sites in the structure's order."], "values": {"sites": {"La1": {"Vzz_1e21_V_per_m2": 4.6, "asymmetry": 0.0, "isotope": "139La", "quadrupole_coupling_size_MHz": 22.9, "highest_NQR_line_MHz": 4.91}, "La2": {"Vzz_1e21_V_per_m2": -5.02, "asymmetry": 0.11, "isotope": "139La", "quadrupole_coupling_size_MHz": 25.0, "highest_NQR_line_MHz": 5.35}, "As": {"Vzz_1e21_V_per_m2": 0.98, "asymmetry": 0.7, "Vzz_axis": "at 32° to its shortest bond (to La)", "isotope": "75As", "quadrupole_coupling_size_MHz": 7.36, "highest_NQR_line_MHz": 3.97}, "P1": {"Vzz_1e21_V_per_m2": 0.33, "asymmetry": 0.44}, "P2": {"Vzz_1e21_V_per_m2": 0.41, "asymmetry": 0.34}, "S": {"Vzz_1e21_V_per_m2": 0.56, "asymmetry": 0.77, "isotope": "33S", "quadrupole_coupling_size_MHz": 0.934, "highest_NQR_line_MHz": 0.511}}}, "structure": {"cell": {"a": 8.538, "b": 8.543, "c": 12.064}, "sites": [["La", "8h", 0, 0.0038, 0.7515], ["La", "8i", 0.2458, 0.25, 0.998], ["As", "4c", 0.25, 0.25, 0.25], ["P", "4a", 0, 0, 0], ["P", "4d", 0.25, 0.25, 0.75], ["S", "4b", 0, 0, 0.5]], "relaxed_in": "r²SCAN+rVV10", "starting_structure": "a calculated one from the Alexandria database"}, "ground_state": {"method": "r²SCAN+rVV10", "program": "dft", "energy_above_hull_meV_per_atom": 5, "magnetic_order": "none"}, "notes_on_the_results": {"notes": ["By Löwdin's projections, As's p orbital along the axis of Vzz holds 1.32 electrons, and the two across it 1.32 each on average. These counts move charge from anions to cations, so they compare only between sites with like neighbours, and to about 0.03 electron. In our tests an imbalance of under 0.2 electron followed the gradient poorly.", "At La1, La2, P1, P2 and S, a coarser mesh of k-points may change the gradient by up to a quarter, or by 0.04 × 10²¹ V/m² where it is small."]}, "run_times": {"this_property": ["r²SCAN+rVV10 single point with electric field gradients, 2 runs (16 atoms): 18 s (192 k-points) and 25 s (432 k-points) on 16 vCPUs (AMD EPYC).", "r²SCAN+rVV10 single point (16 atoms, 192 k-points): 29 s on 16 vCPUs (AMD EPYC).", "Together these used 19 vCPU-minutes."]}}